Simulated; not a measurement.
{"material": "amorphous SiO₂/largely crystalline HfO₂ with an oxide layer of 75% Be and 25% Ga", "family": "dipole layers between amorphous silica and largely crystalline hafnia", "design": {"dopant": "Ga", "codopant": "Be", "share": 75}, "added_cations_1e14_per_cm2": {"Be": 5.44, "Ga": 1.81}, "method": "Learned potentials made this structure. NEP89 quenched the two films, and PET-MAD relaxed them, and then, with every mass set to 25 u, melted the middle of the stack at 5000 K, held it at 3200 K for 4.5 ps, cooled it to 1400 K in 9 ps and then to 100 K, and relaxed it. r²SCAN at 500 eV (PAW, Γ point, dipole correction) then relaxed it for up to 12 steps, towards 0.12 eV/Å. Atoms tagged 0 stayed where the potentials put them, and those tagged 2 moved as one body. The undoped stacks' and crystalline oxides' values were calculated beforehand in the DFT code, with the same PAW files. A threshold shift is the vacuum step of a blank, which is the same stack with a layer of HfO₂, less this stack's.", "check_against_measurements": "This method missed its check: for six elements, differences between mean shifts were 0.32 V off, where 0.25 was allowed and predicting no change gives 0.44. That supports a large change's direction, and not its size. The other quantities are unchecked. No measured shift was compared for Be. No measured shift was compared for Ga.", "limits": "There is no silicon channel, gate metal or fixed charge, and the layer was put at the interface by hand. The potentials have no explicit long-range electrostatics. PET-MAD's energies favour large dipoles more than r²SCAN's do, so it probably exaggerates differences between layers. The slab's free faces can set its gap. The melt's height is fixed by an assumed volume for each oxide, which the added thickness mostly repeats.", "note": "This is one small glass. Its step scatters from glass to glass by 0.6 to 1.2 V, depending on the layer, so only the mean of many is a prediction. A state's shares are as the DFT code divides it among the atoms, and another division would give other shares.", "zero_of_the_shifts": "The blank only adds HfO₂ to HfO₂, which should shift nothing, yet its vacuum step lies 0.26 ± 0.05 V from that of the stack with no layer, for an unknown cause. So the zero of these shifts is unsure by about that much, and those from the blank were mostly more negative than the measured ones.", "threshold_shift_of_all_cells_V": {"mean": 0.144, "standard_error": 0.078, "cells": 127, "mean_from_the_stack_with_no_layer": 0.412}, "r2SCAN": {"vacuum_step_hafnia_less_silica_eV": -1.989, "slab_gap_eV": 4.369, "highest_filled_state_shares": {"Si": 0.04, "O": 0.94, "Hf": 0.0, "Be": 0.01, "Ga": 0.0}, "lowest_empty_state_shares": {"Si": 0.0, "O": 0.4, "Hf": 0.6, "Be": 0.0, "Ga": 0.0}, "threshold_shift_V": 0.014, "largest_force_left_eV_per_angstrom": 0.109, "dopants": {"Be": {"effective_coordination_number": 3.18, "oxygen_bond_angstrom": 1.584, "share_of_its_oxygens_on_Si": 0.44, "share_of_its_oxygens_on_Hf": 0.61}, "Ga": {"effective_coordination_number": 4.8, "oxygen_bond_angstrom": 1.912, "share_of_its_oxygens_on_Si": 0.4, "share_of_its_oxygens_on_Hf": 0.9}}, "Si_O_Si_bridges": 40, "oxygens_on_one_Si": 16, "O_O_bonds": 0}, "structure_from_the_learned_potentials": {"cell_angstrom": [10.5, 10.5, 28.0], "elements": "Si Si O O O Si O Si Si O O Si O O Si O O O O O O Si O O Si Si Si Si O O O Si O O O O Si O Si O O O O O Si O O O Si O O Si O Si O O Si O O O Si O Si O O O O O Si O Si O O O O Hf O Hf O Hf O O Hf O Hf Hf O O Hf O O O Hf O Hf O Hf O O O Hf O Hf O Hf Hf O Hf O O O O O O O O O O O O Hf O O O O Hf Hf O O Hf O O O Hf Hf Hf O Hf O O Hf O O O Be Be Be O Be O O O Be Be O O O Ga O Ga O", "tags": "01101100010001111011011010111101100111011111110010010011101000001100010021211111222212222112121221111122111221211121212122121212122221222111221111111111111111111", "positions_angstrom": [[5.265, 9.789, 6.337], [7.483, 5.816, 9.378], [0.224, 7.006, 12.045], [4.364, 3.748, 6.742], [8.537, 5.226, 10.487], [1.1, 5.616, 12.182], [2.082, 4.79, 7.393], [4.171, 7.804, 8.351], [0.012, 1.104, 7.064], [10.063, 0.558, 14.449], [4.382, 6.175, 8.07], [0.307, 8.926, 6.073], [2.952, 1.602, 7.547], [8.655, 2.626, 12.783], [6.341, 0.074, 12.035], [6.291, 2.788, 13.639], [2.149, 0.036, 15.506], [5.263, 8.869, 7.715], [9.376, 2.576, 10.31], [5.01, 0.918, 11.596], [6.665, 4.502, 8.863], [2.553, 9.77, 14.065], [1.787, 2.933, 9.272], [0.81, 10.486, 6.176], [9.075, 1.57, 11.51], [8.231, 9.89, 6.31], [10.31, 10.145, 13.171], [5.483, 7.754, 11.045], [2.531, 5.389, 11.479], [10.359, 0.667, 11.884], [0.596, 0.721, 8.562], [5.364, 3.948, 14.319], [10.431, 9.125, 17.34], [3.448, 6.298, 5.701], [4.139, 8.991, 5.411], [6.255, 9.168, 11.292], [3.404, 1.138, 11.587], [6.73, 3.045, 10.975], [2.056, 1.378, 8.88], [3.648, 8.676, 14.288], [9.368, 8.22, 9.881], [1.087, 9.137, 13.568], [6.527, 6.813, 10.215], [4.195, 4.315, 13.271], [9.74, 4.172, 10.318], [2.979, 2.68, 11.777], [1.498, 8.148, 5.282], [10.365, 4.466, 8.869], [9.073, 3.137, 14.3], [6.758, 9.815, 5.651], [2.825, 8.132, 7.492], [5.802, 3.495, 9.774], [8.307, 6.558, 8.162], [2.994, 7.885, 5.884], [4.238, 7.985, 9.965], [2.775, 0.65, 10.152], [3.592, 4.185, 11.756], [8.932, 0.849, 6.701], [7.743, 0.685, 11.445], [9.318, 9.075, 5.383], [3.603, 5.219, 6.962], [0.397, 2.699, 6.954], [4.455, 2.186, 7.349], [5.073, 0.924, 6.512], [4.567, 4.287, 10.479], [1.405, 5.546, 13.762], [5.297, 2.321, 8.748], [10.45, 8.149, 7.491], [1.056, 3.74, 8.062], [2.822, 0.371, 12.902], [9.045, 8.014, 8.32], [8.076, 9.159, 7.743], [2.055, 5.647, 22.659], [6.446, 0.127, 13.673], [9.051, 5.647, 22.655], [1.812, 8.308, 17.314], [0.988, 6.602, 16.638], [3.289, 0.919, 17.248], [4.86, 0.203, 16.255], [7.221, 0.614, 18.637], [9.044, 2.838, 22.715], [2.05, 0.396, 22.665], [0.302, 1.688, 22.293], [0.306, 0.435, 20.709], [0.154, 5.385, 15.217], [9.058, 9.526, 21.195], [9.056, 0.398, 22.666], [0.301, 3.161, 20.906], [3.803, 6.937, 22.291], [1.999, 7.129, 18.896], [3.768, 4.842, 17.277], [5.553, 8.087, 22.718], [7.495, 6.122, 18.632], [5.548, 0.396, 22.651], [5.803, 8.774, 17.025], [7.311, 0.43, 20.709], [2.054, 4.274, 21.188], [7.622, 5.087, 16.92], [5.686, 4.712, 19.028], [3.963, 2.449, 18.264], [8.826, 3.121, 17.517], [5.702, 9.834, 18.903], [9.048, 4.272, 21.189], [7.289, 5.683, 20.709], [0.394, 5.641, 18.548], [6.428, 1.227, 15.332], [9.014, 4.496, 19.084], [5.546, 4.276, 21.192], [2.055, 2.839, 22.716], [8.796, 9.664, 19.02], [2.053, 8.089, 22.717], [9.373, 8.89, 12.663], [2.203, 2.442, 16.56], [5.744, 7.195, 18.491], [7.308, 8.407, 20.906], [10.276, 1.592, 17.029], [5.548, 5.645, 22.669], [9.51, 7.055, 14.688], [3.791, 0.428, 20.704], [10.377, 4.371, 16.98], [5.554, 9.518, 21.188], [5.546, 2.837, 22.716], [2.015, 10.253, 18.403], [3.804, 8.403, 20.898], [7.732, 7.75, 17.088], [3.798, 1.687, 22.285], [3.971, 6.26, 18.632], [3.8, 3.151, 20.89], [0.174, 3.144, 14.59], [7.302, 6.936, 22.293], [0.306, 8.407, 20.896], [0.308, 5.684, 20.704], [7.296, 3.157, 20.896], [10.45, 0.314, 18.524], [0.306, 6.94, 22.287], [2.055, 9.525, 21.189], [3.807, 5.68, 20.707], [7.56, 6.449, 15.353], [6.796, 2.395, 17.693], [7.265, 10.396, 16.713], [7.299, 1.69, 22.287], [9.058, 8.087, 22.718], [1.941, 4.337, 18.994], [9.365, 7.024, 18.732], [7.077, 2.924, 12.369], [4.928, 7.875, 13.922], [9.096, 8.375, 17.915], [6.034, 7.853, 15.141], [9.753, 8.051, 11.271], [5.091, 7.272, 12.512], [5.144, 3.028, 15.697], [3.804, 8.083, 17.221], [2.772, 3.587, 17.788], [10.175, 7.718, 13.425], [6.132, 5.293, 14.647], [8.216, 2.422, 15.489], [0.177, 4.41, 11.616], [5.289, 3.583, 17.575], [8.958, 1.737, 18.996], [0.806, 1.587, 15.493], [8.796, 4.737, 14.432]]}, "structure_after_r2SCAN": {"cell_angstrom": [10.5, 10.5, 28.0], "elements": "Si Si O O O Si O Si Si O O Si O O Si O O O O O O Si O O Si Si Si Si O O O Si O O O O Si O Si O O O O O Si O O O Si O O Si O Si O O Si O O O Si O Si O O O O O Si O Si O O O O Hf O Hf O Hf O O Hf O Hf Hf O O Hf O O O Hf O Hf O Hf O O O Hf O Hf O Hf Hf O Hf O O O O O O O O O O O O Hf O O O O Hf Hf O O Hf O O O Hf Hf Hf O Hf O O Hf O O O Be Be Be O Be O O O Be Be O O O Ga O Ga O", "tags": "01101100010001111011011010111101100111011111110010010011101000001100010021211111222212222112121221111122111221211121212122121212122221222111221111111111111111111", "positions_angstrom": [[5.265, 9.789, 6.337], [7.485, 5.805, 9.358], [0.146, 6.896, 11.968], [4.364, 3.748, 6.742], [8.524, 5.202, 10.472], [1.033, 5.516, 12.098], [2.082, 4.79, 7.393], [4.171, 7.804, 8.351], [0.012, 1.104, 7.064], [9.997, 0.444, 14.312], [4.382, 6.175, 8.07], [0.307, 8.926, 6.073], [2.952, 1.602, 7.547], [8.559, 2.455, 12.671], [6.312, -0.025, 11.939], [6.15, 2.682, 13.512], [2.039, -0.177, 15.421], [5.263, 8.869, 7.715], [9.322, 2.513, 10.203], [4.985, 0.816, 11.505], [6.665, 4.502, 8.863], [2.477, 9.633, 13.949], [1.789, 2.93, 9.274], [0.81, 10.486, 6.176], [8.995, 1.458, 11.355], [8.231, 9.89, 6.31], [10.234, 10.036, 13.032], [5.42, 7.644, 11.012], [2.436, 5.292, 11.346], [10.274, 0.55, 11.744], [0.596, 0.721, 8.562], [5.227, 3.839, 14.195], [10.273, 8.956, 17.151], [3.448, 6.298, 5.701], [4.139, 8.991, 5.411], [6.205, 9.022, 11.332], [3.389, 1.048, 11.538], [6.734, 2.988, 10.911], [2.056, 1.378, 8.88], [3.526, 8.492, 14.153], [9.348, 8.226, 9.868], [1.028, 9.051, 13.386], [6.496, 6.77, 10.173], [4.03, 4.252, 13.213], [9.687, 4.106, 10.277], [2.957, 2.588, 11.706], [1.498, 8.148, 5.282], [10.365, 4.466, 8.869], [8.993, 2.992, 14.16], [6.758, 9.815, 5.651], [2.825, 8.132, 7.492], [5.796, 3.492, 9.752], [8.307, 6.558, 8.162], [2.994, 7.885, 5.884], [4.19, 7.969, 9.958], [2.752, 0.576, 10.111], [3.51, 4.114, 11.673], [8.932, 0.849, 6.701], [7.676, 0.563, 11.254], [9.318, 9.075, 5.383], [3.603, 5.219, 6.962], [0.397, 2.699, 6.954], [4.455, 2.186, 7.349], [5.073, 0.924, 6.512], [4.558, 4.261, 10.466], [1.365, 5.445, 13.671], [5.297, 2.321, 8.748], [10.45, 8.149, 7.491], [1.056, 3.74, 8.062], [2.82, 0.296, 12.869], [9.045, 8.014, 8.32], [8.076, 9.159, 7.743], [1.882, 5.476, 22.454], [6.46, 0.053, 13.565], [8.877, 5.476, 22.451], [1.664, 8.163, 17.125], [0.855, 6.446, 16.471], [3.181, 0.724, 17.147], [4.726, 0.077, 16.083], [7.062, 0.456, 18.447], [8.87, 2.667, 22.51], [1.876, 0.226, 22.46], [0.128, 1.518, 22.088], [0.132, 0.264, 20.505], [0.054, 5.224, 15.059], [8.884, 9.355, 20.991], [8.882, 0.228, 22.462], [0.128, 2.991, 20.702], [3.629, 6.766, 22.086], [1.846, 6.976, 18.71], [3.593, 4.689, 17.094], [5.379, 7.916, 22.514], [7.346, 5.976, 18.449], [5.375, 0.226, 22.447], [5.654, 8.613, 16.838], [7.137, 0.259, 20.504], [1.88, 4.104, 20.983], [7.487, 4.939, 16.746], [5.529, 4.556, 18.832], [3.837, 2.289, 18.108], [8.69, 2.96, 17.352], [5.509, 9.703, 18.707], [8.875, 4.102, 20.985], [7.115, 5.512, 20.504], [0.247, 5.49, 18.356], [6.31, 1.133, 15.211], [8.85, 4.338, 18.898], [5.372, 4.106, 20.987], [1.882, 2.668, 22.511], [8.625, 9.49, 18.822], [1.879, 7.918, 22.512], [9.271, 8.779, 12.594], [2.104, 2.256, 16.417], [5.587, 7.038, 18.303], [7.134, 8.237, 20.702], [10.162, 1.454, 16.872], [5.375, 5.474, 22.465], [9.406, 6.902, 14.55], [3.617, 0.257, 20.499], [10.229, 4.215, 16.809], [5.38, 9.348, 20.983], [5.372, 2.666, 22.511], [1.846, 10.068, 18.272], [3.63, 8.233, 20.694], [7.586, 7.604, 16.922], [3.624, 1.517, 22.08], [3.801, 6.113, 18.432], [3.626, 2.98, 20.686], [0.094, 3.015, 14.442], [7.129, 6.766, 22.088], [0.132, 8.237, 20.692], [0.134, 5.514, 20.499], [7.122, 2.986, 20.692], [10.292, 0.141, 18.329], [0.132, 6.77, 22.082], [1.881, 9.354, 20.985], [3.634, 5.51, 20.502], [7.451, 6.309, 15.19], [6.645, 2.232, 17.488], [7.131, 10.24, 16.544], [7.125, 1.52, 22.082], [8.884, 7.916, 22.514], [1.776, 4.156, 18.797], [9.219, 6.865, 18.54], [7.006, 2.818, 12.303], [4.794, 7.68, 13.808], [8.944, 8.218, 17.73], [5.906, 7.703, 14.988], [9.705, 7.962, 11.232], [4.984, 7.062, 12.424], [5.003, 2.908, 15.554], [3.652, 7.924, 17.037], [2.626, 3.41, 17.599], [10.061, 7.597, 13.329], [6.024, 5.165, 14.506], [8.122, 2.282, 15.335], [0.101, 4.285, 11.602], [5.133, 3.436, 17.399], [8.794, 1.563, 18.816], [0.722, 1.456, 15.356], [8.693, 4.587, 14.267]]}, "run_times": ["melt and quench of 2 cells with the learned potential PET-MAD, 64 runs (161 atoms): 1,880 to 5,848 s each on 4 vCPUs (AMD EPYC, Intel Xeon).", "r²SCAN relaxation, 127 runs (161 atoms): 128 to 845 s each on 16 vCPUs (AMD EPYC, Intel Xeon).", "HSE06 single point, 4 runs (161 atoms): 317 to 617 s each on 16 vCPUs (AMD EPYC)."]}